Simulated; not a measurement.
{"formula": "SrGe2O5", "space_group": "P-1", "property": "refractive index and optical absorption", "method": {"name": "r²SCAN by independent particles, moved to HSE06's gap, without excitons, local fields, phonons or spin–orbit coupling", "program": "dft", "known_error": "In our tests on 54 crystals with direct gaps over 1.2 eV, it missed the refractive index measured below the gap by 3% on average, while Abbe numbers were about a quarter too high, and absorption near the edge was often only half the measured."}, "notes": ["The remaining notes are on the crystal's structure and ground state.", "The gap in r²SCAN is typically 20 to 30% too narrow, by our tests."], "structure": {"cell": {"a": 5.565, "b": 5.632, "c": 6.936, "alpha": 105.64, "beta": 101.31, "gamma": 106.67}, "sites": [["Sr", "2i", 0.3459, 0.6777, 0.2216], ["Ge", "1a", 0, 0, 0], ["Ge", "1b", 0, 0, 0.5], ["Ge", "2i", 0.3018, 0.6818, 0.7314], ["O", "2i", 0.0385, 0.9141, 0.2362], ["O", "2i", 0.0797, 0.695, 0.8798], ["O", "2i", 0.2444, 0.3592, 0.5698], ["O", "2i", 0.2899, 0.8852, 0.5803], ["O", "2i", 0.3885, 0.2244, 0.0834]], "relaxed_in": "r²SCAN", "starting_structure": "a guess, made by putting other elements into another crystal's structure, and relaxing or resizing it with learned potentials"}, "values": {"refractive_index_at_long_wavelengths": 1.84, "electronic_permittivity": 3.37, "refractive_index_at_589_nm": 1.86, "refractive_index_at_589_nm_by_polarisation": {"at 46° from a": 1.84, "at 50° from c": 1.87, "at 46° from b": 1.88}, "birefringence_at_long_wavelengths": 0.037, "birefringence_at_589_nm": 0.038, "abbe_number": 47, "onset_of_direct_absorption_at_1_per_μm_eV": 4.8, "onset_above_band_gap_eV": 0.46, "onset_of_direct_absorption_at_10_per_μm_eV": 5.65, "direct_absorption_at_589_nm_per_μm": 0, "efficiency_of_an_ideal_solar_cell_0.5_μm_thick_by_direct_absorption_percent": 0.0}, "ground_state": {"method": "r²SCAN", "program": "dft", "energy_above_hull_meV_per_atom": 10, "magnetic_order": "none"}, "notes_on_the_results": {"notes": ["Every transition is moved up by 1.14 eV, which makes the least direct gap 4.39 eV, as in HSE06. The band gap in HSE06 is 4.34 eV, and without phonons nothing is absorbed between the two.", "The transition across r²SCAN's least direct gap, at Γ, is forbidden or nearly so: its Kane energy 2|p|²/m is under 0.01 eV. The first transition at that point whose mean Kane energy is 1 eV or more lies 0.37 eV higher.", "Direct absorption that is under 1 per μm, but can still matter in a thick piece, begins at the least direct gap of 4.39 eV.", "Some polarisation reaches 1 per μm at 4.76 eV, and at 5.13 eV all of them do, a spread of 0.37 eV. The first polarisation lies at 61° from a and the last at 32° from c, 86° apart.", "The onsets share the error of HSE06's gap. In our tests on crystals other than halides to which it gave 4 to 6 eV, HSE06 missed 14 measured band gaps by 0.4 eV on average, nearly always too narrow, and 28 edges of absorption by as much, either way."]}, "run_times": {"this_property": ["HSE06 single point with band energies (16 atoms, 36 k-points, bands at 7 k-points): 17 s on 16 vCPUs (AMD EPYC).", "r²SCAN single point with independent-particle optics (16 atoms, 100 k-points, 54 empty bands): 9.2 min on 4 vCPUs (AMD EPYC).", "r²SCAN single point with independent-particle optics (16 atoms, 100 k-points, 1 k-point for the optics, 35 empty bands): 10 s on 16 vCPUs (AMD EPYC).", "Together these used 44 vCPU-minutes."]}}